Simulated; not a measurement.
{"formula": "Co4Ir3", "space_group": "Immm", "property": "magnetic moments under pressure", "method": {"name": "r²SCAN, from cells of slightly less and more volume with the shape and atoms relaxed, at 0 K", "program": "dft", "known_error": "In our tests of r²SCAN on three strongly magnetic metals, the net moment's fall with pressure was within 12% of the measured one in two of them, but three times too small in YFe₂, and in 29 crystals whose d ln m/d ln V was 1 or more, another meta-GGA found no magnetic order in half, and typically differed by a factor of two in the rest."}, "notes": ["The values leave out spin–orbit coupling.", "The remaining notes are on the crystal's structure and ground state.", "r²SCAN puts the magnetic metals Cr, Fe and Co too low in energy beside many of their compounds, so one that has been made can seem unstable, most of all where that element is among its competing phases.", "r²SCAN can give a metal moments that are too large, or that the real one lacks, and can choose the wrong order."], "values": {"log_moment_slope_with_log_volume": 1.45, "hydrostatic_bulk_modulus_GPa": 213}, "structure": {"cell": {"a": 2.655, "b": 3.606, "c": 18.316}, "sites": [["Co", "4i", 0, 0, 0.2854], ["Co", "4i", 0, 0, 0.4276], ["Ir", "2a", 0, 0, 0], ["Ir", "4i", 0, 0, 0.1454]], "relaxed_in": "r²SCAN", "starting_structure": "a calculated one from the Alexandria database"}, "ground_state": {"method": "r²SCAN", "program": "dft", "energy_above_hull_meV_per_atom": 78, "magnetic_order": "antiferromagnetic"}, "notes_on_the_results": {"notes": ["With 2% less and more volume (steps of 0.02 in ln V), and the shape and atoms relaxed, in the same magnetic order, the pressure changes by +4.35 and −4.17 GPa, which is a bulk modulus of 213 GPa. Each 1% of volume changes a by 0.29%, b by 0.42% and c by 0.29%.", "The integral of the spin density's size, which is 1.45 μB per atom, changes by −3.42% when squeezed and by +2.39% when stretched, so d ln m/d ln V is 1.45."]}, "run_times": {"this_property": ["r²SCAN relaxation in a fixed cell, 8 runs (14 atoms, 480 k-points, spin-polarised): from 56 s (3 steps) to 2.4 min (4 steps) on 16 vCPUs (AMD EPYC), summing to 13 min."]}}